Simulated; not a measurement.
{"formula": "Sr3CeTh2P6", "space_group": "C2/m", "property": "spin–orbit splittings at the band edges", "method": {"name": "r²SCAN with spin–orbit coupling", "program": "dft", "known_error": "In our tests on 11 semiconductors with no atom heavier than tellurium, r²SCAN's split-off energies were typically 5% under the measured ones (in Carrier and Wei, arXiv:cond-mat/0403409), while its gaps are usually too narrow, and its spin splittings have had only one test against measurement (Sakano et al., arXiv:1205.3005)."}, "notes": ["The bands, and so the gap, were made self-consistent with spin–orbit coupling, with no atom moved.", "The crystal has an inversion, which with time reversal keeps every level twofold, so no band's spins are split.", "Coordinates of k are in the reciprocal axes of the conventional cell.", "The remaining notes are on the crystal's structure and ground state.", "r²SCAN leaves the 4f electron of trivalent Ce at the Fermi level, which can make an insulator a metal. A partly filled 4f shell has several states in r²SCAN, and a calculation can end in one that is up to 0.1 eV per atom above the lowest."], "caution": "The crystal's structure or ground state is in some doubt; see the notes after the results.", "values": {"r²SCAN_gap_without_the_coupling_eV": 0.8, "r²SCAN_gap_with_the_coupling_eV": 0.74, "valence_top_at": "Γ", "conduction_bottom_at": "near k = (0.62, 0.04, −0.33)", "valence_spin_splitting_meV": 0, "valence_spin_splitting_coefficient_α_eV_Å": 0, "conduction_spin_splitting_meV": 0, "conduction_spin_splitting_coefficient_α_eV_Å": 0}, "structure": {"cell": {"a": 7.339, "b": 12.713, "c": 7.398, "beta": 109.31}, "sites": [["Sr", "2a", 0, 0, 0], ["Sr", "4g", 0, 0.3332, 0], ["Ce", "2d", 0, 0.5, 0.5], ["Th", "4h", 0, 0.1666, 0.5], ["P", "4i", 0.2448, 0, 0.723], ["P", "8j", 0.2393, 0.3352, 0.7235]], "relaxed_in": "r²SCAN+rVV10", "starting_structure": "a calculated one from the Alexandria database"}, "ground_state": {"method": "r²SCAN+rVV10", "program": "dft", "energy_above_hull_meV_per_atom": 1, "magnetic_order": "none"}, "notes_on_the_results": {"notes": ["Without the coupling, the valence edge at Γ has three levels within 168 meV. With it, the second pair of levels there lies 38 meV lower than the first, and the third 185 meV lower. The closest fit to one threefold level has a split-off energy of 55 meV. That doesn't count as a value, since unrelated levels can fit an energy so far under their spread by chance.", "Without the coupling, the conduction edge isn't a threefold level that lies clear of the other bands, so it gets no split-off energy.", "The remaining notes are on the crystal's structure and ground state.", "At its size, the gap in r²SCAN+rVV10 is typically 20 to 40% too narrow, by our tests, and can be under half the real one.", "Its Ce comes out tetravalent, with no moment, which is doubtful in a compound without N, O, F or Cl: in our tests Ce was trivalent in all 30 such compounds that had a gap and a measured structure, though most of their formulas ask for that. So the real crystal, if it exists, may have moments on Ce, and then a narrower gap or none, whatever the method's usual error."]}, "run_times": {"this_property": ["r²SCAN single point, 2 runs (12 atoms): 5 s (3×3×3 k-mesh) and 12 s (5×5×5 k-mesh) on 4 vCPUs (AMD EPYC).", "r²SCAN single point with band energies (12 atoms, 80 k-points, bands at 130 k-points): 53 s on 16 vCPUs (Intel Xeon).", "r²SCAN single point with band energies (12 atoms, 80 k-points, bands at 15 k-points): 10 s on 4 vCPUs (AMD EPYC).", "r²SCAN+SOC single point with band energies (12 atoms, 60 k-points, with a search for the band edges over many further k-points): 18 s on 16 vCPUs (Intel Xeon).", "Together these used 21 vCPU-minutes."]}}